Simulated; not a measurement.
{"formula": "V3Ir", "space_group": "Pm-3n", "property": "relaxed structure and ground state", "method": {"name": "revPBE", "program": "dft", "in_general": "The crystal is relaxed with density functional theory in a plane-wave PAW code, using revPBE, a GGA functional, with spin. DFT starts from a learned potential's guess (PET-MAD or PET-OMat) where that lies near the starting structure, and from the starting structure too where the guess goes far. A few collinear magnetic orders are tried wherever a moment survives, and the relaxation keeps the starting symmetry unless such an order lowers it. All this is at 0 K, for perfectly ordered crystals, without zero-point energy, spin–orbit coupling, a Hubbard U or long-range dispersion forces."}, "structure": {"cell": {"a": 4.803}, "sites": [["V", "6c", 0.25, 0, 0.5], ["Ir", "2a", 0, 0, 0]], "relaxed_in": "revPBE", "starting_structure": "a measured one from the Crystallography Open Database", "before_relaxation": {"space_group": "Pm-3n", "cell": {"a": 4.786}, "sites": [["V", "6c", 0.25, 0, 0.5], ["Ir", "2a", 0, 0, 0]]}}, "values": {"volume_Å3_per_atom": 13.85, "density_g_per_cm3": 10.34, "formation_energy_eV_per_atom": -0.502, "band_gap_eV": 0.0, "magnetic_order": "none"}, "measured": ["Measured at an unlisted temperature: a = 4.786 Å (Giessen et al., Journal of the Less-Common Metals 13, 62, 1967; COD 1523683). The relaxed volume is 1.1% larger."], "notes_on_the_results": {"notes": ["Relaxed V₃Ir: space group Pm-3n, 8 atoms in the primitive cell, 13.85 Å³ per atom, 10.34 g/cm³", "Neighbours: V has 10 V (2 at 2.40 and 8 at 2.94 Å) and 4 Ir at 2.69 Å. Ir has 12 V at 2.69 Å [icosahedron].", "Formation energy: −0.502 eV per atom, from bcc V (space group Im-3m) and fcc Ir (space group Fm-3m).", "Magnetism: no moments. No lower state came from starting with parallel or opposed spins.", "Band gap (revPBE): none, so it is a metal. The density of states at the Fermi level, averaged over about 0.1 eV, is 0.57 per eV per atom."]}, "run_times": {"this_calculation": ["revPBE single point, 9 runs: from 3 s (8 atoms, 5×5×5 k-mesh, spin-polarised) to 1.9 min (16 atoms, 250 k-points, spin-polarised, light settings) on 4 vCPUs, summing to 4.0 min.", "revPBE single point, 2 runs (16 atoms, spin-polarised, light settings): 9 s (6×6×6 k-mesh) and 12 s (250 k-points) on 16 vCPUs (AMD EPYC).", "revPBE relaxation (8 atoms, 500 k-points, 5 steps): 11 s on 4 vCPUs (AMD EPYC).", "revPBE single point with band energies, 2 runs (8 atoms, 500 k-points, bands at 85 k-points): 12 to 15 s each on 4 vCPUs (Intel Xeon).", "Together these used 24 vCPU-minutes."]}}